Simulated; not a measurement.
{"what": "Modifying a surface, as before an etch: added HF, on bare α-quartz SiO₂(0001), closed by siloxane bridges", "coverage": "5 HF molecules in the cell, which is 3.5 per nm², or 5/7 for each (1×1) cell of the unreconstructed face", "series": "The coverage changes, through 1, 2, 4, 5, 7 and 10 in the cell.", "method": "Plane-wave PAW DFT in our DFT code, with a smooth cutoff centred on 570 eV, a Γ-centred 2×2 mesh, a dipole correction, and Gaussian smearing of 0.02 eV, extrapolated to zero. Slabs and gases were relaxed in r²SCAN+rVV10. RPBE, rev-vdW-DF2 and HSE06 are single points on the r²SCAN+rVV10 structures and lattice, and of those only rev-vdW-DF2 has dispersion. The cell keeps the untreated lattice, so a modified layer can be strained. Energies have no zero-point, thermal or spin–orbit terms, and none is a barrier. Each slab's energy had a search for lower electronic states, spin-polarised ones included (a lighter one in HSE06). Each gas is the lowest of a few shapes, in each functional's own lowest spin, which needn't be the measured ground state.", "starting_surface": "H₁₄O₇₇Si₃₅, over 143.6 Å². The slab was cut from the bulk crystal, with five planes of Si. Its lowest layers are held at the bulk's places, and their cut bonds are capped with OH. Its top was annealed with the learned potential PET-MAD-S 1.6, and r²SCAN+rVV10 then chose among several forms. Its highest filled level lies at its back.", "search": "Basin hopping with short anneals, on the learned potentials PET-MAD-XS and PET-MAD-S (1.6), which have no spin, tried 7,066 structures, with the added atoms on the surface, in its bonds and beneath it. From the lowest, 400 more were tried on another learned potential. The lowest structures at a neighbouring coverage (after a further search) and with other added elements were also tried here, first on a learned potential. The surface's own atoms could move, but none was added or lost. A structure didn't count if a molecule had come off (but for a hydride that hydrogen bonds hold), if two like added atoms had bonded, if one lay among the held atoms, or if it stood over 6 Å above the starting top. DFT calculated 20 of them and relaxed 16, with PET-MAD-S choosing the optimiser's steps. The lowest in this cell needn't be the real surface's form, nor one that it can reach.", "known_errors": "This surface's values haven't been checked against measurements. On elemental metals, r²SCAN+rVV10 overbound 14 measured adatoms by a mean 12% of their bonds (0.41 eV), and RPBE erred by 5%. Against nine measured enthalpies of reactions among main-group gases, the bare electronic energies were off by a mean 2% (0.16 eV) in r²SCAN+rVV10, 8% in RPBE, 5% in rev-vdW-DF2 and 2% in HSE06. Against four of tungsten's fluorides, which also lack spin–orbit coupling, r²SCAN+rVV10 overbound by a mean 7% (0.9 eV). Removal energies haven't been checked against measurements, and aren't etch rates. They can jump by several eV between coverages, with how well the hole heals. Of about 1,600 whose remaining atoms another calculation also reached, a fifth were over 10% lower with the rest in its lowest known form. RPBE's removal energies can be far below the others'. In one test each on Si, TiN and HfO₂, relaxing the slabs in RPBE at its own volume raised them by 1, 5 and 19% (up to 0.65 eV), which closed under a fifth of that difference. A second search, twice as hard and from another seed, ended over 0.05 eV a cell above or below the first in 3 of 78 plain overlayers, and in 33 of 76 rebuilt layers. Those 33 differed by a median 3% of the mean reaction energy (0.04 eV), and four by over 10%. On the same structures and one k-point, VASP differed from our DFT code by a mean 0.7% in both 173 reaction energies (0.01 eV) and 100 removal energies (0.03 eV). Lower structures can still have been missed. A rebuilt layer's shift of levels depends on the structure that its search ended in, which all the methods share. In 76 such layers a second search moved it by a mean 22% (0.24 eV) in r²SCAN+rVV10, and by up to 2 eV, with a change of sign. It moved 78 plain overlayers' shifts by a mean 4%, and seven of those by 0.05 to 0.5 eV.", "lowest_structure_in_r²SCAN+rVV10": "Back bonds broken in the cell: 22. Added atoms that lie beneath a neighbour, other than H on N, O or a halogen: 0. Atoms other than H, N, O, S and halogens that lie over 1.2 Å from the starting places that they best match: 14 Si (up to 3.0 Å). With so many moved, another matching of the atoms could give far fewer broken and new bonds. Still whole: 0 of the 5 HF. New bonds among the surface's own atoms: 17 Si–O.", "reaction_energies_eV (negative is downhill)": [{"reaction": "HF(g) → HF(surface, split or whole)", "mean_from_the_starting_surface": {"r²SCAN+rVV10": -1.31, "RPBE": -1.1, "rev-vdW-DF2": -1.27, "HSE06": -1.11}, "methods_on_its_sign": "they agree", "mean_from_4_to_5_in_the_cell": {"r²SCAN+rVV10": -1.31, "RPBE": -1.21, "rev-vdW-DF2": -1.39, "HSE06": -0.94}}], "taking_off_an_atom": {"about": "The energy to take one atom of the surface into the gas, alone or with ligands from within 5 Å. PET-MAD-S ranked up to 12 unlike atoms that have enough within that reach, mostly with only their own and the nearest others, and DFT relaxed what the easiest of those left behind. That had no further search, so each value is an upper bound on its reaction's energy in this cell. A lone atom was taken from a modified site. Bonds and moves are net changes, since a like atom can drop into the hole. Only these products were tried.", "from_this_surface": [{"leaves_as": "H₂O(g)", "its_unpaired_electrons_in_r²SCAN+rVV10": 0, "energy_eV": {"r²SCAN+rVV10": 1.62, "RPBE": 1.06, "rev-vdW-DF2": 1.45, "HSE06": 1.38}, "methods_on_the_sign": "they agree", "bonds_cut": {"Si–O": 1, "O–H": 1}, "net_bonds_gained_by_the_rest": {"Si–O": 1}, "its_ligands": "It had 1 of its 2 ligands, and took 1 from other atoms.", "atoms_tried": 12, "largest_move_of_the_rest_Å": 1.18}]}, "the_modified_layer": {"about": "All in r²SCAN+rVV10, as means over each group. For the surface's own atoms, two numbers are the values before and after the modification. Bonds are judged by distance. A back bond joins two of the starting surface's atoms, other than H and terminal groups, and counts as broken once it's 25% longer or another atom has gone into it. ICOHP (more negative for a stronger covalent bond, and not a bond energy) and the bond order ICOBI come from our DFT code's own, still provisional projection, and compare only between bonds of the same elements. Bader's charges are left out where their basins are in doubt. Löwdin's depend on the projection, and show only trends.", "added_atoms": [{"atoms": "5 F, bonded to 1 Si", "height_over_those_Å": 1.25, "Bader_charge_e": -0.87, "Löwdin_charge_e": -0.48, "F–Si": {"length_Å": 1.587, "ICOHP_eV": -8.84, "ICOBI": 0.65}}, {"atoms": "5 H, bonded to 1 O", "height_over_those_Å": 0.41, "Bader_charge_e": 0.63, "Löwdin_charge_e": 0.44, "H–O": {"length_Å": 0.961, "ICOHP_eV": -9.27, "ICOBI": 0.78}}], "lowest_and_highest_added_atom_over_the_starting_top_Å": [1.3, 2.49], "mean_distance_to_the_nearest_like_added_atom_Å": {"F": 4.52, "H": 4.41}, "the_surface's_atoms": [{"atoms": "3 O, bonded to 1 H of the added atoms", "rise_Å": 1.09, "Bader_charge_e": [-1.67, -1.46], "change_of_Löwdin_charge_e": 0.04, "back_bonds_an_atom": {"before": 2.0, "kept": 1.0, "broken": 1.0}, "kept_back_bonds": {"to": "Si", "length_Å": [1.609, 1.604], "ICOHP_eV": [-9.07, -9.49], "ICOBI": [0.752, 0.843]}}, {"atoms": "2 lifted O, bonded to 1 H of the added atoms", "rise_Å": 1.9, "Bader_charge_e": [-1.67, -1.43], "change_of_Löwdin_charge_e": 0.04, "back_bonds_an_atom": {"before": 2.0, "kept": 0.5, "broken": 1.5, "new": {"Si": 0.5}}, "kept_back_bonds": {"to": "Si", "length_Å": [1.608, 1.609], "ICOHP_eV": [-9.09, -9.47], "ICOBI": [0.752, 0.837]}}, {"atoms": "5 Si, bonded to 1 F of the added atoms", "rise_Å": 0.93, "Bader_charge_e": [3.35, 3.37], "change_of_Löwdin_charge_e": 0.08, "back_bonds_an_atom": {"before": 4.0, "kept": 1.8, "broken": 2.2, "new": {"O": 1.2}}, "kept_back_bonds": {"to": "O", "length_Å": [1.605, 1.611], "ICOHP_eV": [-9.16, -9.26], "ICOBI": [0.761, 0.796]}}], "broken_back_bonds_in_the_cell": 22}, "levels_eV": {"about": "The edges are the highest filled and lowest empty levels on the mesh, from the vacuum over the top face. The whole slab's are often states of its untreated back, so the upper half's take only levels with a third or more of their weight above about the starting slab's middle, and can jump by 1 eV or more as a level crosses that share. They are a thin slab's, which may be surface states, and aren't the bulk's ionisation energy or electron affinity.", "edges": {"r²SCAN+rVV10": {"before": {"whole_slab": [-8.75, -2.26], "upper_half": [-8.84, -1.56]}, "after": {"whole_slab": [-8.37, -1.92], "upper_half": [-8.39, -1.92]}}, "HSE06": {"before": {"whole_slab": [-9.69, -1.99], "upper_half": [-9.74, -1.36]}, "after": {"whole_slab": [-9.3, -1.68], "upper_half": [-9.3, -1.68]}}}, "rise_of_the_vacuum_level_over_the_held_atoms'_potential": {"r²SCAN+rVV10": -0.36, "RPBE": -0.32, "rev-vdW-DF2": -0.36, "HSE06": -0.35}}, "other_structures": {"others_that_r²SCAN+rVV10_relaxed_to_within_0.01_to_0.2_eV_a_cell": 7}, "structure": {"about": "Relaxed in r²SCAN+rVV10, in Cartesian Å, and without its 63 deepest atoms.", "cell": [[12.878, 0.0, 0.0], [-6.439, 11.153, 0.0], [0.0, 0.0, 27.0]], "added": ["H 0.47 9.51 12.42", "H 4.65 6.75 11.98", "F 5.89 2.25 11.60", "F 10.41 0.70 11.56", "F 9.23 6.21 11.49", "F 0.76 4.60 11.45", "H -1.25 4.28 11.34", "F -4.77 11.09 11.32", "H 2.00 1.85 11.28", "H -3.93 8.17 11.24"], "others": ["O 4.82 7.67 11.78", "O 0.15 9.01 11.67", "O -2.12 4.13 10.96", "O 2.45 2.64 10.95", "O -3.42 8.89 10.85", "Si -2.88 5.41 10.34", "Si 1.62 3.86 10.32", "O 6.48 0.15 10.29", "O 4.63 9.76 10.27", "Si 4.90 8.14 10.24", "Si -4.01 10.23 10.21", "Si 0.26 9.67 10.20", "Si 6.26 1.75 10.16", "Si 10.84 0.20 10.13", "O 2.70 4.92 9.76", "O -1.84 6.43 9.68", "O -2.78 11.09 9.67", "O 7.47 2.69 9.64", "O 12.05 1.16 9.63", "O 6.39 7.98 9.60", "O 1.74 9.50 9.53", "O 8.84 4.93 9.33", "O 3.95 7.21 9.30", "O 0.52 3.42 9.22", "O -0.70 8.81 9.22", "O 5.05 2.04 9.12", "O 9.65 0.46 9.06", "O -5.04 10.07 8.99", "Si 3.22 5.94 8.61", "Si 7.85 3.88 8.60", "Si -1.43 7.52 8.56", "Si -0.49 2.34 8.56", "Si 4.07 0.94 8.48", "Si 6.87 8.93 8.38", "Si 2.25 10.52 8.38", "O 6.60 4.69 7.99", "O -1.77 3.14 7.96", "O 2.78 1.68 7.86", "O -2.76 8.09 7.85", "O 1.95 6.51 7.82", "O 7.43 0.13 7.73", "O 5.60 9.68 7.72", "O 4.11 5.09 7.55", "O -0.57 6.72 7.43", "O 8.58 3.23 7.32", "O 4.82 0.13 7.29", "O 0.22 1.66 7.28", "O 7.59 8.06 7.24", "O 3.02 9.70 7.23", "Si 5.49 4.68 6.80", "Si 10.06 3.04 6.73", "Si 0.82 6.30 6.71", "Si 1.70 1.46 6.68", "Si -3.80 7.85 6.66", "Si -0.16 11.03 6.64", "Si 4.47 9.44 6.60", "O 10.09 1.55 6.11", "O 5.46 3.21 6.10", "O 0.85 4.80 6.09", "O -4.66 11.12 6.09", "O 9.14 6.34 6.09", "O -0.10 9.52 6.08", "O 4.49 7.93 6.06"]}, "run_times": ["r²SCAN+rVV10 relaxation of the starting surface in our DFT code, with other functionals' single points (126 atoms): 661 s on 16 vCPUs (AMD EPYC).", "r²SCAN+rVV10 relaxations of a gas in our DFT code, with other functionals' single points, 2 runs (2 to 3 atoms): 800 to 1,851 s each on 8 vCPUs (AMD EPYC).", "relaxations with the treatment undone, on the learned potential PET-MAD-S (1.6): 40 s on 16 vCPUs (AMD EPYC 9755).", "HSE06 single points in our DFT code, from r²SCAN+rVV10's states, 2 runs (126 to 136 atoms): 1,270 to 2,044 s each on 32 vCPUs (AMD EPYC 9755, Intel Xeon).", "basin hopping on the learned potentials PET-MAD-XS and PET-MAD-S (1.6), 3 runs (136 atoms): 2,604 to 3,674 s each on 16 vCPUs (AMD EPYC, Intel Xeon).", "random changes to structures, with no calculation, 2 runs: 9 s each on 4 vCPUs (AMD EPYC, Intel Xeon).", "relaxations with a learned potential, and not DFT, 4 runs (136 atoms): 1 to 40 s each on one shared H100.", "r²SCAN+rVV10 relaxations of a coverage's candidates in our DFT code, with other functionals' single points (136 atoms): 3,673 s on 16 vCPUs (Intel Xeon 6975P-C).", "r²SCAN+rVV10 relaxations of the surfaces that products leave behind, in our DFT code, with other functionals' single points (133 atoms): 598 s on 16 vCPUs (AMD EPYC)."]}